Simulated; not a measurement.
{"series": "X–H + H in a bond of the channel → bare X + H₂, in a cell of charge +1 (X is the site's own atom), at the dangling bond that H110 leaves in a stack of SiO₂ on Si(001) (model 3), and in stacks of the same bonding, by the channel's share of Ge", "what_changes": "the channel's share of Ge", "about": "These values are gathered from the members' own records, and the series may have further members that aren't given here. A pair of members is compared in the methods that have both. The methods disagree on it if two put it in opposite orders, each by more than any stated margin, and it's otherwise too close to tell if one is within that margin. Signs are counted likewise. A percentage is null where the mean size is within the margin. Agreement between methods doesn't show that they're right.", "quantities": [{"quantity": "the barrier from the start, in eV", "methods_and_checks": [{"for": ["0%: a dangling bond on Si, backed by three Si, with Si"], "about": "Plane-wave PAW DFT, with waves that fade out about a cutoff of 510 eV and end at 561, the one k-point (¼, ¼, ¼) and 0.01 eV of Gaussian smearing. A learned potential proposed each route, and r²SCAN and HSE06 each relaxed its ends and its elastic band, unless a member's note says otherwise. The other hybrids are single points on HSE06's path, and the other functionals on r²SCAN's. Each member has its own lowest route, so the partner atoms can differ, as well as what the series changes. A route has a start and an end. Each is this route's own local minimum, with the reactants or the products side by side, and their lowest form can lie well under it. A site alone was relaxed once from the clean stack's structure, with no search for lower forms. Against 10 measured activation energies of H₂'s reaction with dangling bonds and of the H's loss, with zero-point terms, HSE06 was 0.35 eV off on average (16% of their size). That missed our marks, but beat predicting no change between like cases. The others' mean misses were: HISS 0.36 eV (17%), r²SCAN 0.39 eV (18%). At the Si and Ge of a channel, its barriers counted from H₂ in the gas were on average 0.33 eV too low (21%), and its energies to free an H atom 0.48 eV too high (18%). Some of the measured barriers count from H₂ dissolved in the oxide, which could move that first error by 0.1 eV (6%) either way. Those are all in Si, SiGe, SiC or SiO₂, and no other material's, passivant's or step's energy was checked. For SiO₂ on Si(001) (model 3), the HSE06 barrier for holes from Si into amorphous SiO₂, as a mean over its interfaces, is 0.69 eV (15%) under the median of 4 laboratories' measurements. For SiO₂ on Si(001) (model 3), the HSE06 barrier for electrons from the valence edge of Si into amorphous SiO₂, as a mean over its interfaces, is 0.55 eV (13%) under the median of 2 laboratories' measurements. On SiO₂ on Si(001) (model 3): The disorder of so small a cell leaves a built-in field of about 0.5 V/nm in the film, in HSE06, which shifts its levels with depth."}, {"for": ["25%: a dangling bond on Si, backed by three Si, with Si₀.₇₅Ge₀.₂₅"], "about": "Plane-wave PAW DFT, with waves that fade out about a cutoff of 510 eV and end at 561, the one k-point (¼, ¼, ¼) and 0.01 eV of Gaussian smearing. A learned potential proposed each route, and r²SCAN and HSE06 each relaxed its ends and its elastic band, unless a member's note says otherwise. The other hybrids are single points on HSE06's path, and the other functionals on r²SCAN's. Each member has its own lowest route, so the partner atoms can differ, as well as what the series changes. A route has a start and an end. Each is this route's own local minimum, with the reactants or the products side by side, and their lowest form can lie well under it. A site alone was relaxed once from the clean stack's structure, with no search for lower forms. Against 10 measured activation energies of H₂'s reaction with dangling bonds and of the H's loss, with zero-point terms, HSE06 was 0.35 eV off on average (16% of their size). That missed our marks, but beat predicting no change between like cases. The others' mean misses were: HISS 0.36 eV (17%), r²SCAN 0.39 eV (18%). At the Si and Ge of a channel, its barriers counted from H₂ in the gas were on average 0.33 eV too low (21%), and its energies to free an H atom 0.48 eV too high (18%). Some of the measured barriers count from H₂ dissolved in the oxide, which could move that first error by 0.1 eV (6%) either way. Those are all in Si, SiGe, SiC or SiO₂, and no other material's, passivant's or step's energy was checked. On SiO₂ on strained Si₀.₇₅Ge₀.₂₅(001): The disorder of so small a cell leaves a built-in field of about 0.5 V/nm in the film, in HSE06, which shifts its levels with depth. The alloy's order has two planes of pure Si and two of half Ge in turn, which a trend with depth will follow. The three planes beside interface 2 have no Ge."}, {"for": ["50%: a dangling bond on Si, backed by two Si and one Ge, with Si₀.₅Ge₀.₅"], "about": "Plane-wave PAW DFT, with waves that fade out about a cutoff of 510 eV and end at 561, the one k-point (¼, ¼, ¼) and 0.01 eV of Gaussian smearing. A learned potential proposed each route, and r²SCAN and HSE06 each relaxed its ends and its elastic band, unless a member's note says otherwise. The other hybrids are single points on HSE06's path, and the other functionals on r²SCAN's. Each member has its own lowest route, so the partner atoms can differ, as well as what the series changes. A route has a start and an end. Each is this route's own local minimum, with the reactants or the products side by side, and their lowest form can lie well under it. A site alone was relaxed once from the clean stack's structure, with no search for lower forms. Against 10 measured activation energies of H₂'s reaction with dangling bonds and of the H's loss, with zero-point terms, HSE06 was 0.35 eV off on average (16% of their size). That missed our marks, but beat predicting no change between like cases. The others' mean misses were: HISS 0.36 eV (17%), r²SCAN 0.39 eV (18%). At the Si and Ge of a channel, its barriers counted from H₂ in the gas were on average 0.33 eV too low (21%), and its energies to free an H atom 0.48 eV too high (18%). Some of the measured barriers count from H₂ dissolved in the oxide, which could move that first error by 0.1 eV (6%) either way. Those are all in Si, SiGe, SiC or SiO₂, and no other material's, passivant's or step's energy was checked. For SiO₂ on strained Si₀.₅Ge₀.₅(001), the HSE06 barrier for electrons from Si₀.₅Ge₀.₅ into amorphous SiO₂, as a mean over its interfaces, is 0.70 eV (23%) under one laboratory's measurement. On SiO₂ on strained Si₀.₅Ge₀.₅(001): The disorder of so small a cell leaves a built-in field of about 0.5 V/nm in the film, in HSE06, which shifts its levels with depth."}], "members": [{"member": "0%: a dangling bond on Si, backed by three Si, with Si", "note": "In HSE06 and r²SCAN the end's H₂ is stretched, so it is bound to the site and not free. In r²SCAN another route's start, with the reactants placed otherwise, lies 0.53 eV under this one's, so the barrier from there is that much higher.", "HSE06": 0.84, "HISS": 0.99, "r²SCAN": 0.83}, {"member": "25%: a dangling bond on Si, backed by three Si, with Si₀.₇₅Ge₀.₂₅", "note": "In HSE06 the end's H₂ is stretched, so it is bound to the site and not free. In r²SCAN another route's start, with the reactants placed otherwise, lies 0.53 eV under this one's, so the barrier from there is that much higher. The two paths differ in whether Si7–H210 changes, so some of the functionals' spread may come from that.", "HSE06": 0.85, "HISS": 1.0, "r²SCAN": 0.84}, {"member": "50%: a dangling bond on Si, backed by two Si and one Ge, with Si₀.₅Ge₀.₅", "note": "In HSE06 the end's H₂ is stretched, so it is bound to the site and not free. In r²SCAN another route's start, with the reactants placed otherwise, lies 0.50 eV under this one's, so the barrier from there is that much higher.", "HSE06": 0.81, "HISS": 0.95, "r²SCAN": 0.8}], "agreement": {"margin": 0.05, "all methods": {"on_each_member's_sign": {"agree": 3, "disagree": 0}, "on_each_pair's_order": {"agree": 0, "disagree": 0, "too_close_to_tell": 3}}, "HISS against HSE06": {"on_each_member's_sign": {"agree": 3, "disagree": 0}, "on_each_pair's_order": {"agree": 0, "disagree": 0, "too_close_to_tell": 3}, "mean_difference": 0.147, "mean_absolute_difference_as_percent_of_the_mean_size": 17.6, "mean_absolute_difference_in_changes_between_members_as_percent_of_their_mean_size": null}, "r²SCAN against HSE06": {"on_each_member's_sign": {"agree": 3, "disagree": 0}, "on_each_pair's_order": {"agree": 0, "disagree": 0, "too_close_to_tell": 3}, "mean_difference": -0.01, "mean_absolute_difference_as_percent_of_the_mean_size": 1.2, "mean_absolute_difference_in_changes_between_members_as_percent_of_their_mean_size": null}}}, {"quantity": "the reverse barrier, in eV", "methods_and_checks": [{"for": ["0%: a dangling bond on Si, backed by three Si, with Si"], "about": "Plane-wave PAW DFT, with waves that fade out about a cutoff of 510 eV and end at 561, the one k-point (¼, ¼, ¼) and 0.01 eV of Gaussian smearing. A learned potential proposed each route, and r²SCAN and HSE06 each relaxed its ends and its elastic band, unless a member's note says otherwise. The other hybrids are single points on HSE06's path, and the other functionals on r²SCAN's. Each member has its own lowest route, so the partner atoms can differ, as well as what the series changes. A route has a start and an end. Each is this route's own local minimum, with the reactants or the products side by side, and their lowest form can lie well under it. A site alone was relaxed once from the clean stack's structure, with no search for lower forms. Against 10 measured activation energies of H₂'s reaction with dangling bonds and of the H's loss, with zero-point terms, HSE06 was 0.35 eV off on average (16% of their size). That missed our marks, but beat predicting no change between like cases. The others' mean misses were: HISS 0.36 eV (17%), r²SCAN 0.39 eV (18%). At the Si and Ge of a channel, its barriers counted from H₂ in the gas were on average 0.33 eV too low (21%), and its energies to free an H atom 0.48 eV too high (18%). Some of the measured barriers count from H₂ dissolved in the oxide, which could move that first error by 0.1 eV (6%) either way. Those are all in Si, SiGe, SiC or SiO₂, and no other material's, passivant's or step's energy was checked. For SiO₂ on Si(001) (model 3), the HSE06 barrier for holes from Si into amorphous SiO₂, as a mean over its interfaces, is 0.69 eV (15%) under the median of 4 laboratories' measurements. For SiO₂ on Si(001) (model 3), the HSE06 barrier for electrons from the valence edge of Si into amorphous SiO₂, as a mean over its interfaces, is 0.55 eV (13%) under the median of 2 laboratories' measurements. On SiO₂ on Si(001) (model 3): The disorder of so small a cell leaves a built-in field of about 0.5 V/nm in the film, in HSE06, which shifts its levels with depth."}, {"for": ["25%: a dangling bond on Si, backed by three Si, with Si₀.₇₅Ge₀.₂₅"], "about": "Plane-wave PAW DFT, with waves that fade out about a cutoff of 510 eV and end at 561, the one k-point (¼, ¼, ¼) and 0.01 eV of Gaussian smearing. A learned potential proposed each route, and r²SCAN and HSE06 each relaxed its ends and its elastic band, unless a member's note says otherwise. The other hybrids are single points on HSE06's path, and the other functionals on r²SCAN's. Each member has its own lowest route, so the partner atoms can differ, as well as what the series changes. A route has a start and an end. Each is this route's own local minimum, with the reactants or the products side by side, and their lowest form can lie well under it. A site alone was relaxed once from the clean stack's structure, with no search for lower forms. Against 10 measured activation energies of H₂'s reaction with dangling bonds and of the H's loss, with zero-point terms, HSE06 was 0.35 eV off on average (16% of their size). That missed our marks, but beat predicting no change between like cases. The others' mean misses were: HISS 0.36 eV (17%), r²SCAN 0.39 eV (18%). At the Si and Ge of a channel, its barriers counted from H₂ in the gas were on average 0.33 eV too low (21%), and its energies to free an H atom 0.48 eV too high (18%). Some of the measured barriers count from H₂ dissolved in the oxide, which could move that first error by 0.1 eV (6%) either way. Those are all in Si, SiGe, SiC or SiO₂, and no other material's, passivant's or step's energy was checked. On SiO₂ on strained Si₀.₇₅Ge₀.₂₅(001): The disorder of so small a cell leaves a built-in field of about 0.5 V/nm in the film, in HSE06, which shifts its levels with depth. The alloy's order has two planes of pure Si and two of half Ge in turn, which a trend with depth will follow. The three planes beside interface 2 have no Ge."}, {"for": ["50%: a dangling bond on Si, backed by two Si and one Ge, with Si₀.₅Ge₀.₅"], "about": "Plane-wave PAW DFT, with waves that fade out about a cutoff of 510 eV and end at 561, the one k-point (¼, ¼, ¼) and 0.01 eV of Gaussian smearing. A learned potential proposed each route, and r²SCAN and HSE06 each relaxed its ends and its elastic band, unless a member's note says otherwise. The other hybrids are single points on HSE06's path, and the other functionals on r²SCAN's. Each member has its own lowest route, so the partner atoms can differ, as well as what the series changes. A route has a start and an end. Each is this route's own local minimum, with the reactants or the products side by side, and their lowest form can lie well under it. A site alone was relaxed once from the clean stack's structure, with no search for lower forms. Against 10 measured activation energies of H₂'s reaction with dangling bonds and of the H's loss, with zero-point terms, HSE06 was 0.35 eV off on average (16% of their size). That missed our marks, but beat predicting no change between like cases. The others' mean misses were: HISS 0.36 eV (17%), r²SCAN 0.39 eV (18%). At the Si and Ge of a channel, its barriers counted from H₂ in the gas were on average 0.33 eV too low (21%), and its energies to free an H atom 0.48 eV too high (18%). Some of the measured barriers count from H₂ dissolved in the oxide, which could move that first error by 0.1 eV (6%) either way. Those are all in Si, SiGe, SiC or SiO₂, and no other material's, passivant's or step's energy was checked. For SiO₂ on strained Si₀.₅Ge₀.₅(001), the HSE06 barrier for electrons from Si₀.₅Ge₀.₅ into amorphous SiO₂, as a mean over its interfaces, is 0.70 eV (23%) under one laboratory's measurement. On SiO₂ on strained Si₀.₅Ge₀.₅(001): The disorder of so small a cell leaves a built-in field of about 0.5 V/nm in the film, in HSE06, which shifts its levels with depth."}], "members": [{"member": "0%: a dangling bond on Si, backed by three Si, with Si", "note": "In HSE06 and r²SCAN the end's H₂ is stretched, so it is bound to the site and not free. In r²SCAN another route's start, with the reactants placed otherwise, lies 0.53 eV under this one's, so the barrier from there is that much higher.", "HSE06": 0.37, "HISS": 0.43, "r²SCAN": 0.32}, {"member": "25%: a dangling bond on Si, backed by three Si, with Si₀.₇₅Ge₀.₂₅", "note": "In HSE06 the end's H₂ is stretched, so it is bound to the site and not free. In r²SCAN another route's start, with the reactants placed otherwise, lies 0.53 eV under this one's, so the barrier from there is that much higher. The two paths differ in whether Si7–H210 changes, so some of the functionals' spread may come from that.", "HSE06": 0.38, "HISS": 0.44, "r²SCAN": 0.34}, {"member": "50%: a dangling bond on Si, backed by two Si and one Ge, with Si₀.₅Ge₀.₅", "note": "In HSE06 the end's H₂ is stretched, so it is bound to the site and not free. In r²SCAN another route's start, with the reactants placed otherwise, lies 0.50 eV under this one's, so the barrier from there is that much higher.", "HSE06": 0.35, "HISS": 0.4, "r²SCAN": 0.42}], "agreement": {"margin": 0.05, "all methods": {"on_each_member's_sign": {"agree": 3, "disagree": 0}, "on_each_pair's_order": {"agree": 0, "disagree": 0, "too_close_to_tell": 3}}, "HISS against HSE06": {"on_each_member's_sign": {"agree": 3, "disagree": 0}, "on_each_pair's_order": {"agree": 0, "disagree": 0, "too_close_to_tell": 3}, "mean_difference": 0.0567, "mean_absolute_difference_as_percent_of_the_mean_size": 15.5, "mean_absolute_difference_in_changes_between_members_as_percent_of_their_mean_size": null}, "r²SCAN against HSE06": {"on_each_member's_sign": {"agree": 3, "disagree": 0}, "on_each_pair's_order": {"agree": 0, "disagree": 0, "too_close_to_tell": 3}, "mean_difference": -0.00667, "mean_absolute_difference_as_percent_of_the_mean_size": 14.5, "mean_absolute_difference_in_changes_between_members_as_percent_of_their_mean_size": null}}}, {"quantity": "the reaction energy, in eV", "methods_and_checks": [{"for": ["0%: a dangling bond on Si, backed by three Si, with Si"], "about": "Plane-wave PAW DFT, with waves that fade out about a cutoff of 510 eV and end at 561, the one k-point (¼, ¼, ¼) and 0.01 eV of Gaussian smearing. A learned potential proposed each route, and r²SCAN and HSE06 each relaxed its ends and its elastic band, unless a member's note says otherwise. The other hybrids are single points on HSE06's path, and the other functionals on r²SCAN's. Each member has its own lowest route, so the partner atoms can differ, as well as what the series changes. A route has a start and an end. Each is this route's own local minimum, with the reactants or the products side by side, and their lowest form can lie well under it. A site alone was relaxed once from the clean stack's structure, with no search for lower forms. Against 10 measured activation energies of H₂'s reaction with dangling bonds and of the H's loss, with zero-point terms, HSE06 was 0.35 eV off on average (16% of their size). That missed our marks, but beat predicting no change between like cases. The others' mean misses were: HISS 0.36 eV (17%), r²SCAN 0.39 eV (18%). At the Si and Ge of a channel, its barriers counted from H₂ in the gas were on average 0.33 eV too low (21%), and its energies to free an H atom 0.48 eV too high (18%). Some of the measured barriers count from H₂ dissolved in the oxide, which could move that first error by 0.1 eV (6%) either way. Those are all in Si, SiGe, SiC or SiO₂, and no other material's, passivant's or step's energy was checked. For SiO₂ on Si(001) (model 3), the HSE06 barrier for holes from Si into amorphous SiO₂, as a mean over its interfaces, is 0.69 eV (15%) under the median of 4 laboratories' measurements. For SiO₂ on Si(001) (model 3), the HSE06 barrier for electrons from the valence edge of Si into amorphous SiO₂, as a mean over its interfaces, is 0.55 eV (13%) under the median of 2 laboratories' measurements. On SiO₂ on Si(001) (model 3): The disorder of so small a cell leaves a built-in field of about 0.5 V/nm in the film, in HSE06, which shifts its levels with depth."}, {"for": ["25%: a dangling bond on Si, backed by three Si, with Si₀.₇₅Ge₀.₂₅"], "about": "Plane-wave PAW DFT, with waves that fade out about a cutoff of 510 eV and end at 561, the one k-point (¼, ¼, ¼) and 0.01 eV of Gaussian smearing. A learned potential proposed each route, and r²SCAN and HSE06 each relaxed its ends and its elastic band, unless a member's note says otherwise. The other hybrids are single points on HSE06's path, and the other functionals on r²SCAN's. Each member has its own lowest route, so the partner atoms can differ, as well as what the series changes. A route has a start and an end. Each is this route's own local minimum, with the reactants or the products side by side, and their lowest form can lie well under it. A site alone was relaxed once from the clean stack's structure, with no search for lower forms. Against 10 measured activation energies of H₂'s reaction with dangling bonds and of the H's loss, with zero-point terms, HSE06 was 0.35 eV off on average (16% of their size). That missed our marks, but beat predicting no change between like cases. The others' mean misses were: HISS 0.36 eV (17%), r²SCAN 0.39 eV (18%). At the Si and Ge of a channel, its barriers counted from H₂ in the gas were on average 0.33 eV too low (21%), and its energies to free an H atom 0.48 eV too high (18%). Some of the measured barriers count from H₂ dissolved in the oxide, which could move that first error by 0.1 eV (6%) either way. Those are all in Si, SiGe, SiC or SiO₂, and no other material's, passivant's or step's energy was checked. On SiO₂ on strained Si₀.₇₅Ge₀.₂₅(001): The disorder of so small a cell leaves a built-in field of about 0.5 V/nm in the film, in HSE06, which shifts its levels with depth. The alloy's order has two planes of pure Si and two of half Ge in turn, which a trend with depth will follow. The three planes beside interface 2 have no Ge."}, {"for": ["50%: a dangling bond on Si, backed by two Si and one Ge, with Si₀.₅Ge₀.₅"], "about": "Plane-wave PAW DFT, with waves that fade out about a cutoff of 510 eV and end at 561, the one k-point (¼, ¼, ¼) and 0.01 eV of Gaussian smearing. A learned potential proposed each route, and r²SCAN and HSE06 each relaxed its ends and its elastic band, unless a member's note says otherwise. The other hybrids are single points on HSE06's path, and the other functionals on r²SCAN's. Each member has its own lowest route, so the partner atoms can differ, as well as what the series changes. A route has a start and an end. Each is this route's own local minimum, with the reactants or the products side by side, and their lowest form can lie well under it. A site alone was relaxed once from the clean stack's structure, with no search for lower forms. Against 10 measured activation energies of H₂'s reaction with dangling bonds and of the H's loss, with zero-point terms, HSE06 was 0.35 eV off on average (16% of their size). That missed our marks, but beat predicting no change between like cases. The others' mean misses were: HISS 0.36 eV (17%), r²SCAN 0.39 eV (18%). At the Si and Ge of a channel, its barriers counted from H₂ in the gas were on average 0.33 eV too low (21%), and its energies to free an H atom 0.48 eV too high (18%). Some of the measured barriers count from H₂ dissolved in the oxide, which could move that first error by 0.1 eV (6%) either way. Those are all in Si, SiGe, SiC or SiO₂, and no other material's, passivant's or step's energy was checked. For SiO₂ on strained Si₀.₅Ge₀.₅(001), the HSE06 barrier for electrons from Si₀.₅Ge₀.₅ into amorphous SiO₂, as a mean over its interfaces, is 0.70 eV (23%) under one laboratory's measurement. On SiO₂ on strained Si₀.₅Ge₀.₅(001): The disorder of so small a cell leaves a built-in field of about 0.5 V/nm in the film, in HSE06, which shifts its levels with depth."}], "members": [{"member": "0%: a dangling bond on Si, backed by three Si, with Si", "note": "In HSE06 and r²SCAN the end's H₂ is stretched, so it is bound to the site and not free. In r²SCAN another route's start, with the reactants placed otherwise, lies 0.53 eV under this one's, so the barrier from there is that much higher.", "HSE06": 0.47, "HISS": 0.56, "r²SCAN": 0.51}, {"member": "25%: a dangling bond on Si, backed by three Si, with Si₀.₇₅Ge₀.₂₅", "note": "In HSE06 the end's H₂ is stretched, so it is bound to the site and not free. In r²SCAN another route's start, with the reactants placed otherwise, lies 0.53 eV under this one's, so the barrier from there is that much higher. The two paths differ in whether Si7–H210 changes, so some of the functionals' spread may come from that.", "HSE06": 0.47, "HISS": 0.56, "r²SCAN": 0.5}, {"member": "50%: a dangling bond on Si, backed by two Si and one Ge, with Si₀.₅Ge₀.₅", "note": "In HSE06 the end's H₂ is stretched, so it is bound to the site and not free. In r²SCAN another route's start, with the reactants placed otherwise, lies 0.50 eV under this one's, so the barrier from there is that much higher.", "HSE06": 0.46, "HISS": 0.54, "r²SCAN": 0.38}], "agreement": {"margin": 0.05, "all methods": {"on_each_member's_sign": {"agree": 3, "disagree": 0}, "on_each_pair's_order": {"agree": 0, "disagree": 0, "too_close_to_tell": 3}}, "HISS against HSE06": {"on_each_member's_sign": {"agree": 3, "disagree": 0}, "on_each_pair's_order": {"agree": 0, "disagree": 0, "too_close_to_tell": 3}, "mean_difference": 0.0867, "mean_absolute_difference_as_percent_of_the_mean_size": 18.6, "mean_absolute_difference_in_changes_between_members_as_percent_of_their_mean_size": null}, "r²SCAN against HSE06": {"on_each_member's_sign": {"agree": 3, "disagree": 0}, "on_each_pair's_order": {"agree": 0, "disagree": 0, "too_close_to_tell": 3}, "mean_difference": -0.00333, "mean_absolute_difference_as_percent_of_the_mean_size": 10.7, "mean_absolute_difference_in_changes_between_members_as_percent_of_their_mean_size": null}}}]}